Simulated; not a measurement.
{"film": "amorphous Ga–Zn oxide (Ga:Zn = 2:1)", "defect": "an oxygen vacancy", "method": "Plane-wave PAW DFT in VASP 6.6.1, with the potentials In_d, Ga_d_GW, Zn, O and H, at 450 eV, in a periodic amorphous cell of about 72 metal atoms, made self-consistent at the one k-point (¼, ¼, ¼). Each run begins with a rough one in PBEsol, which in a charged cell gives a BRMIX warning, as it starts from neutral atoms. Every run is a single point at a structure that r²SCAN relaxed in our DFT code, in a cell that a learned potential had quenched. A defect's structure is a minimum from a search about one site. It needn't be the lowest there, nor its charge the stable one. The cell has one defect for about 100 O, and a uniform background cancels any charge. Its O are matched to the perfect film's by the least movement, which also names any vacant site, and a distance from the defect is from the nearest of that site and its H. r²SCAN and LAK are meta-GGAs, and HSE06 is a screened hybrid. A quadrupole coupling, as NMR sees it, is C_Q = eQV_zz/h, where V_zz is the largest principal value in size of the electric field gradient at the nucleus, with the atoms at rest and no spin. η is that tensor's asymmetry, from 0 to 1, and near 1 the sign of C_Q means little. Q is 2.85783 for ²H, −25.58 for ¹⁷O, 772 for ¹¹⁵In, 107 for ⁷¹Ga and 122 for ⁶⁷Zn, in mb (Pyykkö, Mol. Phys. 116, 1328, 2018), the last good to 8%. The cores are frozen, so their polarisation is left out. The atoms described are any H, any hydroxyl's O, the nearest metal to any H on metal and, where electrons are trapped, the nearby metal or pair of metals whose spheres gain most s electrons in r²SCAN. Beside an H, those must also match the metals that hold the electrons in our DFT code. If that leaves no O or no metal, the most changed one is added, which is that within 4 Å whose 1s level the defect moves most, up or down. In, Ga and Zn count as bonded to O within 2.65, 2.35 and 2.5 Å, and to H within 2.45, 2.2 and 2.25, and H to O within 1.3.", "film's_making": "The film is modelled by 8 cubic, periodic and stoichiometric cells of 168 atoms, with no surface and no hydrogen of their own. A learned potential cooled each from a melt, at 10 K/ps from 1,900 to 700 K, at no pressure. r²SCAN relaxed the cells to zero pressure, though a cube keeps a shear stress of about 1 GPa, and aged them: it put a vacancy (neutral, and +2) or a proton at each O, or a hydride beside each metal atom, relaxed, undid that and relaxed again, and kept any form that was over 0.04 eV lower with no O–O or metal–metal bond. A wider search can still find lower ones. A sputtered or ALD film isn't made so, and its structure may differ.", "known_errors": "Against PySCF's r²SCAN with all electrons in 11 small molecules, the gradients at In, Ga and Zn were on average 10 to 12% too small with the usual potentials, and 2 to 4% with semicore ones, which free the next s and p shells. With either they were about 4% too small at O, and 3% too large at H. In four cells of amorphous InGaZnO₄, semicore potentials raised In's by 10%, Ga's by 9% and Zn's by 4%. No value here is corrected for that. In five defects' cells with the usual potentials, a cutoff of 600 eV or four k-points moved an element's in r²SCAN by under 1% on average. No larger cell was tried, and no second code has repeated a film.", "lab_check": "Against seven measured couplings of Zn, Ga and O in crystalline oxides and hydroxides, r²SCAN's median miss was 20%, which misses our bar of 15%, LAK's 20% and HSE06's 18%. r²SCAN's were 20 to 26% too small at three Ga, 43% at the one Zn, and up to 17% too large at three O. With semicore potentials, which we tried afterwards, its median miss was 18%. We found none at In or H, or in a film.", "series": "Quadrupole couplings: oxygen vacancies in amorphous Ga–Zn oxide (Ga:Zn = 2:1)", "cell": {"name": "cell 7, site 88", "atoms_with_no_defect": "Ga48 Zn24 O96", "side_Å": 12.9, "film's_density_g/cm³": 5.08}, "charge": "+2", "metals_about_the_vacant_site_in_the_perfect_film": "Ga2Zn", "atoms_within_4_Å_of_the_defect_or_described_below,_by_their_numbers_in_this_cell,_xyz_in_Å": "the vacant site: 0.00 0.00 0.00; Zn 49: 2.10 0.47 -0.27; O 85: -1.44 2.17 -1.03; O 89: 1.99 -0.04 -2.02; O 79: -0.07 2.44 1.47; Ga 28: 0.14 2.88 -0.35; O 92: 2.58 -0.76 1.14; O 102: 0.20 -2.77 1.07; O 150: 2.05 2.39 0.07; O 151: -2.14 -1.41 2.04; Ga 31: 1.53 -2.08 2.19; Ga 36: -1.01 1.56 -2.85; Zn 56: 1.39 -1.79 -2.55; O 83: 0.64 2.42 -2.46; O 94: 0.58 -1.05 3.40; O 123: 2.14 -2.69 -1.08; O 152: -3.60 0.37 -0.10; O 97: -0.42 -2.52 -2.64; Ga 8: -1.19 -0.58 3.43; O 82: -2.52 0.27 -2.75; O 87: -0.29 -0.01 -3.80; Ga 46: -1.36 -3.11 1.82; Ga 34: -1.66 -1.35 -3.32; Ga 19: -3.25 2.26 -0.39", "about_this_form": ["The film doesn't go back once this defect is undone, so its changes include a lasting rearrangement."], "nuclei": [{"nucleus": "¹⁷O of atom 82", "is": "the most changed O within 4 Å", "neighbours_(and_how_many_O_each_metal_has)": "Ga at 1.89 Å (4 O), Ga at 1.91 Å (5 O), Ga at 1.98 Å (5 O), Zn at 2.12 Å (4 O)", "from_the_defect_Å": 3.74, "in_the_perfect_film": "Ga at 1.89 Å (4 O), Ga at 1.91 Å (4 O), Ga at 1.92 Å (4 O), Zn at 2.41 Å (4 O)", "moved_from_there_Å": 0.65, "in_the_perfect_film_in_r²SCAN": {"C_Q_MHz": 3.44, "η": 0.54}, "C_Q_MHz": {"r²SCAN": 3.63, "LAK": 3.36, "HSE06": 3.8}, "η": {"r²SCAN": 0.31, "LAK": 0.32, "HSE06": 0.31}}, {"nucleus": "⁶⁷Zn of atom 49", "is": "the most changed metal within 4 Å", "neighbours": "O at 1.83, 1.93 and 1.95 Å; nearest metal Zn at 2.93 Å", "from_the_defect_Å": 2.17, "in_the_perfect_film": "O at 1.87, 1.98, 1.99 and 2.10 Å; nearest metal Ga at 2.77 Å", "moved_from_there_Å": 0.53, "in_the_perfect_film_in_r²SCAN": {"C_Q_MHz": -23.9, "η": 0.72}, "C_Q_MHz": {"r²SCAN": 53.0, "LAK": 54.0, "HSE06": 53.6}, "η": {"r²SCAN": 0.31, "LAK": 0.3, "HSE06": 0.33}}], "other_atoms_within_4_Å": {"columns": "the atom (and its neighbours), its distance from the defect in Å, C_Q in MHz in the perfect film in r²SCAN, the same here in r²SCAN, LAK and HSE06, and η here in r²SCAN", "rows": ["O 85 (Ga3) 2.80 5.88 5.54 5.06 5.78 0.26", "O 89 (GaZn2) 2.84 3.14 4.59 4.07 4.82 0.39", "O 79 (Ga2Zn) 2.86 4.59 3.82 3.43 4.04 0.92", "Ga 28 (5 O, was 4 O) 2.91 18.3 23.9 24.0 24.7 0.50", "O 92 (Ga2Zn2) 2.92 3.18 2.86 2.64 3.00 0.68", "O 102 (Ga2Zn) 2.97 5.70 4.62 4.21 4.80 0.53", "O 150 (Ga2Zn2) 3.15 3.66 2.76 2.69 2.82 0.80", "O 151 (Ga3) 3.28 5.66 6.32 5.88 6.51 0.29", "Ga 31 (5 O, was 4 O) 3.39 19.9 28.0 28.0 28.9 0.67", "Ga 36 (5 O, was 4 O) 3.40 -23.2 -8.5 -8.5 -8.8 0.90", "Zn 56 (4 O) 3.41 24.8 22.3 22.6 22.7 0.28", "O 83 (Ga3Zn, was Ga2Zn) 3.51 2.68 2.32 2.17 2.42 0.54", "O 94 (Ga2Zn) 3.60 5.04 -4.79 -4.48 -4.99 0.86", "O 123 (GaZn2) 3.60 4.25 4.83 4.55 4.98 0.91", "O 152 (Ga3) 3.63 5.70 5.96 5.58 6.15 0.42", "O 97 (Ga2Zn) 3.67 5.80 5.27 4.87 5.44 0.49", "Ga 8 (4 O) 3.67 15.8 16.1 16.2 16.8 0.90", "O 87 (Ga3) 3.81 -3.91 4.91 4.62 5.08 0.61", "Ga 46 (4 O) 3.86 -18.7 -22.5 -22.5 -23.4 0.15", "Ga 34 (5 O, was 4 O) 3.95 -18.1 -16.3 -16.4 -16.9 0.41", "Ga 19 (5 O) 3.97 28.0 17.5 17.6 18.3 0.32"]}, "run_times": ["r²SCAN ground state, with core levels and field gradients, in VASP, 2 runs (167 to 168 atoms): 550 to 568 s each on 16 vCPUs (AMD EPYC, Intel Xeon).", "LAK ground state, with core levels and field gradients, in VASP (167 atoms): 528 s on 16 vCPUs (AMD EPYC).", "HSE06 ground state, with core levels and field gradients, in VASP (167 atoms): 3,222 s on 16 vCPUs (AMD EPYC)."]}